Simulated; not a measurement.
{"formula": "Ba2YGaTe5", "space_group": "Cmc2_1", "property": "relaxed structure and ground state", "method": {"name": "vdW-DF-cx", "program": "VASP 6.6.1", "in_general": "The crystal is relaxed with density functional theory in VASP, a plane-wave PAW code, using vdW-DF-cx, a nonlocal van der Waals functional, with spin. DFT starts from a learned potential's guess (PET-MAD or PET-OMat) where that lies near the starting structure, and from the starting structure too where the guess goes far. A few collinear magnetic orders are tried wherever a moment survives, and the relaxation keeps the starting symmetry unless such an order lowers it. All this is at 0 K, for perfectly ordered crystals, without zero-point energy, spin–orbit coupling or a Hubbard U. VASP gives the energies, forces and stresses, and our own optimiser moves the atoms and the cell, with the stress corrected for the finite cutoff.", "caveats": ["Spin–orbit coupling, which is left out, may narrow or close this gap. In our tests on 257 tellurides, pooled over methods from PBE and r²SCAN to hybrids and G₀W₀, it took 0.2 eV off the gap in the median, and up to 0.6."]}, "values": {"volume_Å3_per_atom": 34.35, "density_g_per_cm3": 5.75, "formation_energy_eV_per_atom": -1.337, "band_gap_eV": 0.28, "least_direct_gap_eV": 0.28, "magnetic_order": "none"}, "structure": {"cell": {"a": 4.454, "b": 19.962, "c": 13.908}, "sites": [["Ba", "4a", 0, 0.1207, 0], ["Ba", "4a", 0, 0.1273, 0.3645], ["Y", "4a", 0, 0.206, 0.6662], ["Ga", "4a", 0, 0.4408, 0.2571], ["Te", "4a", 0, 0.0453, 0.6451], ["Te", "4a", 0, 0.2956, 0.0193], ["Te", "4a", 0, 0.3113, 0.3214], ["Te", "4a", 0, 0.3548, 0.681], ["Te", "4a", 0, 0.4978, 0.9221]], "relaxed_in": "vdW-DF-cx", "starting_structure": "a measured one from the Crystallography Open Database", "before_relaxation": {"space_group": "Cmc2_1", "cell": {"a": 4.441, "b": 20.035, "c": 14.053}, "sites": [["Ba", "4a", 0, 0.1209, 0], ["Ba", "4a", 0, 0.1275, 0.3618], ["Y", "4a", 0, 0.2049, 0.6622], ["Ga", "4a", 0, 0.4413, 0.2583], ["Te", "4a", 0, 0.0449, 0.6501], ["Te", "4a", 0, 0.296, 0.0171], ["Te", "4a", 0, 0.3128, 0.3164], ["Te", "4a", 0, 0.3527, 0.6797], ["Te", "4a", 0, 0.4982, 0.919]]}}, "measured": ["Measured at 153 K: a = 4.441 Å, b = 20.035 Å and c = 14.053 Å (Yin et al., Inorganic Chemistry, 2012; COD 4330899). The relaxed volume is 1.1% smaller. In the measured cell, the relaxed fractional coordinates put every atom within 0.09 Å of its measured place."], "notes_on_the_results": {"notes": ["Relaxed Ba₂YGaTe₅: space group Cmc2_1, 18 atoms in the primitive cell, 34.35 Å³ per atom, 5.75 g/cm³", "Neighbours: Ba1 has 8 Te at 3.40 to 3.88 Å. Ba2 has 8 Te (7 at 3.41 to 3.72 and 1 at 4.23 Å) [1 more Te at 4.60 Å]. Y has 6 Te at 2.98 to 3.22 Å [YTe₆ octahedron, angles 86 to 95°]. Ga has 4 Te (1 at 2.60 and 3 at 2.73 Å) [GaTe₄ tetrahedron, angles 99 to 117°]. Te1 has 2 Ga at 2.73 Å (109° apart), 1 Y at 3.22 Å and 2 Ba at 3.88 and 4.23 Å. Te2 has 2 Y at 3.02 Å (95° apart) and 3 Ba (2 at 3.46 and 1 at 3.50 Å). Te3 has 1 Ga at 2.73 Å, 2 Y at 3.12 Å and 3 Ba (2 at 3.60 and 1 at 3.72 Å). Te4 has 1 Y at 2.98 Å and 4 Ba (2 at 3.40 and 2 at 3.41 Å). Te5 has 1 Ga at 2.60 Å and 4 Ba (2 at 3.44 and 2 at 3.49 Å). The shortest Y–Ga distance is 3.89 Å.", "Formation energy: −1.337 eV per atom, from bcc Ba (space group Im-3m), hcp Y (space group P6_3/mmc), α-Ga (space group Cmce) and trigonal Te (space group P3_121).", "Magnetism: no moments survive from a start with parallel spins.", "Band gap (vdW-DF-cx): 0.28 eV, direct, at Γ. Spin–orbit coupling, which is left out, may narrow or close this gap. In our tests on 257 tellurides, pooled over methods from PBE and r²SCAN to hybrids and G₀W₀, it took 0.2 eV off the gap in the median, and up to 0.6."]}, "run_times": {"this_calculation": ["VASP, vdW-DF-cx single point, 3 runs (18 atoms): from 4.7 min (40 k-points) to 8.1 min (80 k-points) on 32 vCPUs, summing to 19 min.", "The learned potential PET-OMat, finite-difference Hessian to precondition DFT's relaxation, 2 runs (18 atoms): 9 s each on 4 vCPUs (Intel Xeon).", "VASP, vdW-DF-cx relaxation, 2 runs (18 atoms): 16 min (40 k-points, 6 steps) and 40 min (20 k-points, 23 steps) on 32 vCPUs (AMD EPYC).", "VASP, vdW-DF-cx single point with band energies (18 atoms, 40 k-points, bands at 82 k-points): 8.8 min on 32 vCPUs (AMD EPYC).", "Together these used 45 vCPU-hours."]}}